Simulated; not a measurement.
{"what": "Decomposition of CHF3 in the gas", "formula": "CHF3", "about": "The first step by which one uncharged molecule falls into two, in the gas, which competes with atomic layer deposition. Routes of several steps, chains of radicals, reactions between molecules and those on surfaces weren't searched, and any of them can be far faster. The molecule is a precursor, a co-reactant or a possible by-product of a cycle that deposits a conductor, and may never have been made. Formulas show which atoms are joined, and no multiple bonds.", "method": {"program": "The DFT code, in Gaussian basis sets, with all electrons and scalar relativity (X2C), but for the values that are marked as in plane waves.", "search": "The learned potential OrbMol-v2 searched each species' shapes, conformers and spins. It also ranked the breaking of every bond outside a ring, and the usual eliminations, in which an atom or group moves through a ring of up to six to another that then leaves. It sought the saddles of up to six with low products. DFT followed the loss of each ligand from a metal, and what the potential found likeliest of the rest. Retro-ene steps, those that break two bonds of a ring, and most within one alkyl group weren't searched.", "structures": "The lowest few forms of each low spin, and the saddles, were relaxed in PBE0-D3(BJ), which also gave the harmonic vibrations. That used x2c-TZVPPall on C and H, and the energies' basis on other atoms.", "energies": "Single points on those structures, each with a search for lower electronic states, in x2c-TZVPPall (quadruple zeta from K on) with added diffuse functions, and with no counterpoise correction. Open shells are unrestricted, and so is a singlet where that lowers it. Each species has the spin that is lowest in ωB97M-V, which is the main method, and a saddle has the molecule's. ωB97M(2) is a double hybrid, which can fail badly for a partly filled d shell.", "CCSD(T)": "On restricted Hartree–Fock orbitals, in x2c-TZVPPall, plus MP2's change on going to x2c-QZVPPall with added diffuse functions. Hf to Hg instead have cc-pwCVTZ-PP and cc-pwCVQZ-PP, with core potentials. The valence is correlated, with any shells just under it. It isn't extrapolated to a complete basis.", "plane_waves": "Four functionals that are used on metals' surfaces are shown for comparison, and enter no rate. They are PAW single points on the same structures and spins, with 10 Å or more between periodic images, and cutoffs centred on 510 or 570 eV. RPBE has no dispersion, and optB88-vdW is close kin to rev-vdW-DF2, so their agreement shows little.", "thermal_terms": "An ideal gas of rigid rotors with unscaled harmonic vibrations, in one conformer. The entropy of modes under about 100 cm⁻¹ is damped by Grimme's formula. All the methods share these terms, and the spin–orbit shift.", "charges_and_bond_orders": "Intrinsic charges come from the DFT code's own form of intrinsic atomic orbitals, and bond orders are Wiberg–Mayer indices in similar orbitals.", "rates": "A channel with a saddle has transition-state theory's rate, with no tunnelling. One without is a rough ceiling, as no path was calculated: the equilibrium constant, times the rate at which its products would rejoin at every collision of hard spheres 5 Å across. That ceiling and kT/h cap every channel. A barrier to rejoining, a change of spin or the need to line up can make the real rate lower by powers of ten. Each is then slowed to 100 Pa of N2 by Lindemann and Hinshelwood's formula, with strong collisions and harmonic states. They're forward rates alone, and an error of 10 kJ/mol changes one 8-fold at 300 °C. The shared entropies' error can be tenfold too, and isn't in the spread."}, "check_against_measurements": "A check on 9 measured activation energies (of β-hydride elimination from alkyls of B, Al and Ga, and of the decay of SiH4, Si2H6 and GeH4) missed its marks, as only 5 gave a saddle in PBE0. With ωB97M-V added for such saddles, 9 of the same cases give one, and ωB97M-V is off by a mean of 10 kJ/mol (6.3%), and most on Si2H6, whose saddle lies under its products. Its changes between like molecules are 83% off, and too few are clear for a verdict. On 36 measured main-group bond enthalpies (nearly all to H, halogens or alkyls, and none of them to Ga or In), ωB97M-V is off by a mean of 10 kJ/mol (3.1%), and passes the marks that were set beforehand. Those had too few cases like this molecule's fastest channel to check it. Against 5 measured rates of silanes' and aluminium alkyls' eliminations at high pressure, the rates were off by a mean factor of 18.1 in ωB97M-V, 19.8 in PBE0-D3(BJ) and 86.0 in r²SCAN-D4. As free-energy barriers, in ωB97M-V, 8 differences between them of over 0.2 eV (0.68 on average) were 29% off, and 100% had the right sign. So ωB97M-V missed our pass mark (tenfold, with differences under 50% off and 85% right in sign). No transition metal's rate was checked, nor the slowing at low pressure.", "searched": {"starts_of_the_molecule": 16, "channels_ranked_by_the_learned_potential": 4, "saddles_sought": 1, "saddles_that_it_found": 1}, "channels": [{"reaction": "CHF3 → CF2 + HF", "how": "F and H join and leave the same C", "products_less_the_molecule": {"enthalpy_at_298_K_kJ_per_mol": {"ωB97M-V": 228.5, "PBE0-D3(BJ)": 251.6, "r²SCAN-D4": 251.6, "ωB97M(2)": 231.8, "CCSD(T)": 226.5}, "agreement": "They agree on its sign, and span 25 kJ/mol, or 11% of ωB97M-V's.", "the_same_in_plane_waves": {"rev-vdW-DF2": 233.0, "r²SCAN+rVV10": 252.9, "optB88-vdW": 231.2, "RPBE": 209.7}, "PBE0-D3(BJ)_entropy_at_298_K_and_1_bar_J_per_mol_K": 155}, "saddle": {"notes": "It's the lowest of 16 tries with the learned potential, refined in PBE0-D3(BJ). It was followed downhill to both sides in PBE0-D3(BJ).", "over_the_molecule": {"enthalpy_at_298_K_kJ_per_mol": {"ωB97M-V": 297.9, "PBE0-D3(BJ)": 297.5, "r²SCAN-D4": 277.9, "ωB97M(2)": 300.4, "CCSD(T)": 306.1}, "agreement": "They agree on its sign, and span 28 kJ/mol, or 9% of ωB97M-V's.", "the_same_in_plane_waves": {"rev-vdW-DF2": 257.1, "r²SCAN+rVV10": 278.2, "optB88-vdW": 257.8, "RPBE": 249.3}, "PBE0-D3(BJ)_entropy_at_298_K_and_1_bar_J_per_mol_K": 22}, "in_PBE0-D3(BJ)": {"imaginary_wavenumber_cm⁻¹": 1238, "breaking": [{"bond": "C–F", "length_Å": 1.977, "PBE0_order": 0.43}, {"bond": "C–H", "length_Å": 1.204, "PBE0_order": 0.62}], "forming": [{"bond": "F–H", "length_Å": 1.236, "PBE0_order": 0.23}], "atoms_Å": "F 0.000 0.000 0.000; C -1.047 -0.728 0.050; H -1.945 -0.485 0.814; F -0.760 -1.926 -0.281; F -1.580 -0.796 1.952"}}, "forward_rate_at_300_°C": {"log10_per_s_in_100_Pa_of_N2": {"ωB97M-V": -14.0, "PBE0-D3(BJ)": -13.9, "r²SCAN-D4": -12.3, "ωB97M(2)": -14.2, "CCSD(T)": -14.7}, "in_ωB97M-V": {"at_high_pressure": {"log10_per_s": -12.9, "Arrhenius_energy_kJ_per_mol": 303, "log10_of_the_prefactor_per_s": 14.7}, "log10_of_the_share_of_10_Pa_of_this_reactant_that_this_step_alone_would_split_at_equilibrium": -4.3}}}, {"reaction": "CHF3 → CF3 + H", "how": "a covalent bond breaks", "products_less_the_molecule": {"enthalpy_at_298_K_kJ_per_mol": {"ωB97M-V": 445.7, "PBE0-D3(BJ)": 425.0, "r²SCAN-D4": 419.9, "ωB97M(2)": 445.4, "CCSD(T)": 446.9}, "agreement": "They agree on its sign, and span 27 kJ/mol, or 6% of ωB97M-V's.", "the_same_in_plane_waves": {"rev-vdW-DF2": 433.4, "r²SCAN+rVV10": 419.5, "optB88-vdW": 430.6, "RPBE": 409.3}, "PBE0-D3(BJ)_entropy_at_298_K_and_1_bar_J_per_mol_K": 120}, "ceiling_on_the_forward_rate_at_300_°C": {"log10_per_s_in_100_Pa_of_N2": {"ωB97M-V": -25.9, "PBE0-D3(BJ)": -24.1, "r²SCAN-D4": -23.7, "ωB97M(2)": -25.8, "CCSD(T)": -26.0}, "in_ωB97M-V": {"at_high_pressure": {"log10_per_s": -23.7, "Arrhenius_energy_kJ_per_mol": 448, "log10_of_the_prefactor_per_s": 17.1}, "log10_of_the_share_of_10_Pa_of_this_reactant_that_this_step_alone_would_split_at_equilibrium": -15.1}}}, {"reaction": "CHF3 → CHF2 + F", "how": "a covalent bond breaks", "products_less_the_molecule": {"enthalpy_at_298_K_kJ_per_mol": {"ωB97M-V": 530.1, "PBE0-D3(BJ)": 514.6, "r²SCAN-D4": 513.7, "ωB97M(2)": 527.6, "CCSD(T)": 527.9}, "agreement": "They agree on its sign, and span 16 kJ/mol, or 3% of ωB97M-V's.", "the_same_in_plane_waves": {"rev-vdW-DF2": 539.7, "r²SCAN+rVV10": 517.2, "optB88-vdW": 528.3, "RPBE": 498.3}, "spin–orbit_shift_within_those_kJ_per_mol (only degenerate radicals' and atoms' first-order lowering)": -1.7, "PBE0-D3(BJ)_entropy_at_298_K_and_1_bar_J_per_mol_K": 155}, "ceiling_on_the_forward_rate_at_300_°C": {"log10_per_s_in_100_Pa_of_N2": {"ωB97M-V": -33.1, "PBE0-D3(BJ)": -31.7, "r²SCAN-D4": -31.7, "ωB97M(2)": -32.8, "CCSD(T)": -32.9}, "in_ωB97M-V": {"at_high_pressure": {"log10_per_s": -30.1, "Arrhenius_energy_kJ_per_mol": 530, "log10_of_the_prefactor_per_s": 18.2}, "log10_of_the_share_of_10_Pa_of_this_reactant_that_this_step_alone_would_split_at_equilibrium": -18.1}}}], "these_channels_together": {"conditions": "10 Pa of the vapour in 100 Pa of N2. In ωB97M-V at 300 °C the fastest is CHF3 → CF2 + HF, which has the rate of its saddle. It's for single molecules, with no oligomer counted.", "fastest_of_them_at_300_°C": "the same in every method", "log10_of_the_forward_rate_per_s": {"100 °C": {"ωB97M-V": -28.3, "PBE0-D3(BJ)": -28.3, "r²SCAN-D4": -25.7, "ωB97M(2)": -28.7, "CCSD(T)": -29.4}, "200 °C": {"ωB97M-V": -19.6, "PBE0-D3(BJ)": -19.6, "r²SCAN-D4": -17.6, "ωB97M(2)": -19.9, "CCSD(T)": -20.4}, "300 °C": {"ωB97M-V": -14.0, "PBE0-D3(BJ)": -13.9, "r²SCAN-D4": -12.3, "ωB97M(2)": -14.2, "CCSD(T)": -14.7}, "400 °C": {"ωB97M-V": -10.1, "PBE0-D3(BJ)": -10.0, "r²SCAN-D4": -8.7, "ωB97M(2)": -10.3, "CCSD(T)": -10.6}}, "spread_across_methods_in_powers_of_ten": {"100 °C": 3.7, "200 °C": 2.9, "300 °C": 2.3, "400 °C": 1.9}, "°C_at_which_the_forward_rate_reaches_0.01_per_s": {"ωB97M-V": "over 800", "PBE0-D3(BJ)": 800, "r²SCAN-D4": 735, "ωB97M(2)": "over 800", "CCSD(T)": "over 800"}, "°C_at_which_CHF3 → CF2 + HF_alone_would_split_1%_of_10_Pa_of_its_reactant_at_equilibrium": {"ωB97M-V": 460, "PBE0-D3(BJ)": 535, "r²SCAN-D4": 535, "ωB97M(2)": 470, "CCSD(T)": 455}}, "species": [{"species": "CHF3", "spin_in_ωB97M-V": "singlet", "in_PBE0-D3(BJ)": {"bond_lengths_Å": {"C–F": [1.33], "C–H": [1.09]}, "dipole_moment_D": 1.58, "highest_filled_level_eV": -11.39, "orbital_gap_eV": 11.34, "zero_point_energy_kJ_per_mol": 66.6, "entropy_at_298_K_J_per_mol_K": 260, "atoms_Å": "F 0.000 0.000 0.000; C -0.952 -0.868 0.337; H -1.936 -0.476 0.073; F -0.723 -2.015 -0.301; F -0.876 -1.091 1.648"}}, {"species": "CF3", "spin_in_ωB97M-V": "doublet", "in_PBE0-D3(BJ)": {"bond_lengths_Å": {"C–F": [1.31]}, "atoms_Å": "F 0.000 0.000 0.000; C -1.073 -0.667 -0.357; F -0.762 -1.827 -0.888; F -1.831 0.041 -1.162"}}, {"species": "H", "spin_in_ωB97M-V": "doublet"}, {"species": "F", "spin_in_ωB97M-V": "doublet"}, {"species": "CHF2", "spin_in_ωB97M-V": "doublet", "in_PBE0-D3(BJ)": {"bond_lengths_Å": {"C–F": [1.32], "C–H": [1.09]}, "atoms_Å": "F 0.000 0.000 0.000; C 0.173 0.887 0.964; H -0.113 1.903 0.695; F 1.376 0.784 1.500"}}, {"species": "HF", "spin_in_ωB97M-V": "singlet", "in_PBE0-D3(BJ)": {"bond_lengths_Å": {"F–H": [0.92]}, "atoms_Å": "F 0.000 0.000 0.000; H -0.915 -0.015 -0.076"}}, {"species": "CF2", "spin_in_ωB97M-V": "singlet", "in_PBE0-D3(BJ)": {"bond_lengths_Å": {"C–F": [1.3]}, "atoms_Å": "F 0.000 0.000 0.000; C 1.079 0.427 -0.578; F 0.774 0.494 -1.836"}}], "relaxed_again_in_plane_waves": {"method": "From the same search, relaxed in rev-vdW-DF2 with the spin held, and with vibrations by finite differences. Its entropy is harmonic, at 1 bar, with softer modes raised to 50 cm⁻¹.", "species": [{"species": "CHF3", "in_rev-vdW-DF2": {"spin": "singlet", "entropy_at_298_K_J_per_mol_K": 261, "wavenumbers_cm⁻¹_(imaginary_as_negative)": "482 482 668 1078 1078 1091 1323 1323 3020"}}]}, "run_times": ["search over shapes, conformers and spins, with the learned potential OrbMol-v2, 5 runs (2 to 5 atoms): 7 to 18 s each on 4 vCPUs (AMD EPYC).", "rev-vdW-DF2 relaxations and vibrations in plane waves, in the DFT code (5 atoms): 219 s on 8 vCPUs (AMD EPYC).", "single points in four functionals in plane waves, in the DFT code, 9 runs (1 to 5 atoms): 37 to 102 s each on 8 vCPUs (AMD EPYC).", "PBE0-D3(BJ) relaxations and vibrations, in the DFT code, 7 runs (1 to 5 atoms): 3 to 46 s each on 4 vCPUs (AMD EPYC).", "single points in four functionals, with PBE0's charges and bond orders, in the DFT code, 8 runs (1 to 5 atoms): 4 to 29 s each on 4 vCPUs (AMD EPYC).", "survey of the ways to fall apart, with the learned potential OrbMol-v2 (5 atoms): 17 s on 4 vCPUs (AMD EPYC).", "CCSD(T) in a triple-zeta basis, and MP2 in a quadruple-zeta one, in the DFT code, 8 runs (1 to 5 atoms): 2 to 22 s each on 4 vCPUs (AMD EPYC).", "search for a saddle point, with the learned potential OrbMol-v2 (5 atoms): 42 s on 4 vCPUs (AMD EPYC).", "PBE0-D3(BJ) saddle search and vibrations, in the DFT code (5 atoms): 63 s on 4 vCPUs (AMD EPYC)."]}